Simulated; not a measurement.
{"formula": "ScGa3N4", "space_group": "Cm", "property": "core-level shift in X-ray photoemission", "of": {"line": "Ga 2p", "reference": "gallium, in space group 64"}, "method": {"name": "r²SCAN without spin–orbit coupling, with a core electron taken out of one atom in a supercell of 64 atoms, and the valence electrons relaxed (ΔSCF). Our own script subtracts the reference crystal's result", "program": "VASP 6.6.1, with our DFT code and pydefect 0.10.1 for a charged supercell's images", "known_error": "In our tests on 31 lines of mostly covalent crystals with a gap and no oxygen or halogen, it missed the measured shifts by 0.3 eV on average, usually too high, and by about 0.9 in diamond, AlN and ZnS, while in ionic oxides most shifts were about 1 eV too high."}, "notes": ["The hole leaves the supercell charged. The screening part includes a correction of +0.38 eV for its periodic images, with the electrons' permittivity of 5.7 to 5.9 that our DFT code gives in r²SCAN.", "Counted from the valence band's top, as the known error's measurements of such crystals are too, a shift tells as much of that top as of the atom's charge. Counted from the Fermi level, as most spectra are, the line would lie higher by up to that top's real distance from the conduction band. The top is r²SCAN's, whose error differs between kinds of state, so a small shift between two crystals with unlike tops may be the functional's.", "The sites of Ga are numbered as the structure lists them, and a value without a site is the mean over its atoms.", "A positive shift is a higher binding energy than the reference's. The initial-state part is from the level's depth in the ground state, and the screening part is positive where the hole is screened less well than in the reference. Satellites, vibrations and surfaces are left out.", "The level's depth is from the crystal's own cell, and the screening part from two runs of the supercell with the same settings, with the hole and without. There the hole's atom is a species of its own, and the others may have softer PAW files.", "The reference was calculated at its measured structure.", "The remaining notes are on the crystal's structure and ground state.", "The gap in r²SCAN is typically 20 to 30% too narrow, by our tests."], "structure": {"cell": {"a": 11.922, "b": 3.263, "c": 5.664, "beta": 118.33}, "sites": [["Sc", "2a", 0, 0, 0], ["Ga", "2a", 0.2433, 0, 0.9038], ["Ga", "2a", 0.4974, 0, 0.4916], ["Ga", "2a", 0.7493, 0, 0.4161], ["N", "2a", 0.057, 0, 0.7067], ["N", "2a", 0.3067, 0, 0.3015], ["N", "2a", 0.5645, 0, 0.242], ["N", "2a", 0.8014, 0, 0.8011]], "relaxed_in": "r²SCAN", "starting_structure": "an ordered model of a disordered alloy, made by putting other elements into a structure from the Materials Project or the Crystallography Open Database and relaxing it with the learned potential PET-OMat"}, "values": {"binding_energy_from_the_valence_band_top_eV": 1115.31, "binding_energy_shift_eV": -1.09, "initial_state_part_eV": -2.49, "screening_part_eV": 1.4, "binding_energy_from_the_valence_band_top_by_site_eV": {"Ga1": 1115.34, "Ga2": 1115.26, "Ga3": 1115.33}, "binding_energy_shift_by_site_eV": {"Ga1": -1.06, "Ga2": -1.14, "Ga3": -1.07}, "initial_state_part_by_site_eV": {"Ga1": -2.47, "Ga2": -2.52, "Ga3": -2.49}, "screening_part_by_site_eV": {"Ga1": 1.41, "Ga2": 1.38, "Ga3": 1.41}, "counted_from": "the valence band's top", "reference_counted_from": "the Fermi level"}, "ground_state": {"method": "r²SCAN", "program": "our DFT code", "energy_above_hull_meV_per_atom": 135, "magnetic_order": "none"}, "run_times": {"this_property": ["Our DFT code, r²SCAN DFPT permittivity and Born charges with their ground state (8 atoms, 200 k-points, further k-points of its own for the field's response): 13 s on 16 vCPUs (AMD EPYC).", "pydefect, image-charge correction: 1 s on 4 vCPUs (Intel Xeon).", "Its runs, timed or not, include those on its reference."]}}